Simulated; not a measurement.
{"formula": "Pt2Ga3", "space_group": "P-3m1", "property": "surface energy and work function", "of": {"face": "(0 0 0 1)", "termination": "Ga, with Pt at 1.01 Å beneath it as cut"}, "method": {"name": "r²SCAN on a slab", "program": "dft", "known_error": "In our r²SCAN tests, work functions were 0.2 eV too low on average and up to 0.7 (37 faces of 16 crystals), and five elements' mean surface energies within 21% of measurement; compounds' are untested."}, "notes": ["The surface stress is rough: in our test on one face of a metal, it went from 0.8 to 1.9 N/m with the mesh and the thickness.", "The cut breaks 19.2 Ga–Ga (2.87 Å) and 12.8 Pt–Ga (2.51 Å) bonds per nm², for the two new faces together.", "The slab is bare and stoichiometric. A learned potential (PET-OMat) chose its cut and starting positions, from which r²SCAN relaxed it. A reconstruction may have been missed, and no other thickness was tried.", "The values leave out spin–orbit coupling."], "values": {"surface_energy_J_per_m2": 1.19, "work_function_eV": 4.46, "tensile_surface_stress_averaged_over_directions_N_per_m": 3.0, "outer_atoms_move_out_from_slab_middle_A": {"Ga": -0.06}}, "structure": {"cell": {"a": 4.243, "c": 5.246}, "sites": [["Pt", "2d", "1/3", "2/3", 0.1654], ["Ga", "1a", 0, 0, 0], ["Ga", "2d", "1/3", "2/3", 0.6431]], "relaxed_in": "r²SCAN", "starting_structure": "a measured one from the Crystallography Open Database", "slab": {"atoms": 15, "thickness_A": 15.7, "surface_cell": {"a": 4.24, "b": 4.24, "gamma": 120.0}}}, "ground_state": {"method": "r²SCAN", "program": "dft", "energy_above_hull_meV_per_atom": 20, "magnetic_order": "none"}, "run_times": {"this_property": ["The learned potential PET-OMat, first guess at the structure, which DFT may not use (5 atoms): 8 s on 4 vCPUs (AMD EPYC).", "The learned potential PET-OMat, screening and relaxations of candidate slabs, 3 runs (at most 112 atoms): from 22 s (1 face) to 2.4 min (12 faces) on 16 vCPUs (Intel Xeon), summing to 3.4 min.", "r²SCAN relaxation in a fixed cell, 4 runs (cell with vacuum): from 8 s (15 atoms, 81 k-points, 5 steps) to 56 s (40 atoms, 36 k-points, 6 steps) on 16 vCPUs (AMD EPYC), summing to 2.3 min.", "r²SCAN single point, 4 runs: from 42 s (10 atoms, 1,458 k-points) to 54 s (40 atoms, 81 k-points, cell with vacuum) on 16 vCPUs (AMD EPYC), summing to 3.1 min.", "r²SCAN single point, 4 runs: from 15 s (5 atoms, 13×13×13 k-mesh) to 1.8 min (5 atoms, 3,718 k-points) on 4 vCPUs (AMD EPYC), summing to 3.5 min.", "Together these used 2.6 vCPU-hours.", "These runs were for 4 cuts of its faces together."]}}